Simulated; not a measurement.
{"formula": "BaSr2In2O6", "space_group": "I4mm", "property": "Raman spectrum", "method": {"name": "harmonic modes at Γ, from force constants, Born charges and Raman tensors by perturbation theory in r²SCAN, with Placzek's formula for a powder's areas at 532 nm and 300 K, off resonance", "program": "The DFT code, with our own scripts for the modes, their symmetries and their areas", "known_error": "In our tests on 40 insulators, half of 110 measured Raman lines were met within 1.4%, and nine in ten within 7%; none of those crystals had an imaginary mode at Γ."}, "notes": ["Strongest means of largest area. Widths aren't calculated, and a narrow line may stand taller.", "A mode whose frequency is imaginary or zero has no Raman strength.", "Only a few kinds of bond are examined in naming a mode's motion, so it may also stretch others.", "A negative frequency is an imaginary one.", "Stability away from Γ wasn't calculated.", "The remaining notes are on the crystal's structure and ground state.", "The gap of an oxide of Zn, Cd, In or tetravalent Sn in r²SCAN is often half the real one."], "caution": "Some of these results are doubtful; see the notes after them.", "structure": {"cell": {"a": 4.143, "c": 20.713}, "sites": [["Ba", "2a", 0, 0, 0], ["Sr", "2a", 0, 0, 0.1837], ["Sr", "2a", 0, 0, 0.3643], ["In", "2a", 0, 0, 0.5843], ["In", "2a", 0, 0, 0.7811], ["O", "2a", 0, 0, 0.4827], ["O", "2a", 0, 0, 0.8807], ["O", "4b", 0, 0.5, 0.1057], ["O", "4b", 0, 0.5, 0.2637]], "relaxed_in": "r²SCAN", "starting_structure": "a calculated one from the Materials Project"}, "values": {"lines_allowed_by_symmetry": 20, "strongest_line_cm-1": null, "strongest_line_percent_of_area": null, "strongest_line_efficiency_1e-9_per_cm_per_sr": null, "total_efficiency_1e-9_per_cm_per_sr": null, "lines": [{"frequency_cm-1": -55, "symmetry": "E", "area_percent_of_strongest": null, "kinetic_energy_and_motion": "Sr 52%, O 47%"}, {"frequency_cm-1": 67, "symmetry": "E", "area_percent_of_strongest": null, "kinetic_energy_and_motion": "Ba 42%, In 37%"}, {"frequency_cm-1": 101, "symmetry": "E", "area_percent_of_strongest": null, "kinetic_energy_and_motion": "Sr 30%, Ba 27%, In 26%"}, {"frequency_cm-1": 124, "symmetry": "B1", "area_percent_of_strongest": null, "kinetic_energy_and_motion": "O 100%"}, {"frequency_cm-1": 125, "symmetry": "E", "area_percent_of_strongest": null, "kinetic_energy_and_motion": "O 44%, Sr 32%, In 17%"}, {"frequency_cm-1": 127, "symmetry": "A1", "area_percent_of_strongest": null, "kinetic_energy_and_motion": "In 28%, Ba 27%, Sr 23%"}, {"frequency_cm-1": 131, "symmetry": "A1", "area_percent_of_strongest": null, "kinetic_energy_and_motion": "In 78%"}, {"frequency_cm-1": 157, "symmetry": "E", "area_percent_of_strongest": null, "kinetic_energy_and_motion": "Sr 43%, In 36%, O 20%"}, {"frequency_cm-1": 158, "symmetry": "A1", "area_percent_of_strongest": null, "kinetic_energy_and_motion": "Sr 50%, Ba 47%"}, {"frequency_cm-1": 177, "symmetry": "A1", "area_percent_of_strongest": null, "kinetic_energy_and_motion": "Sr 81%, In 16%"}, {"frequency_cm-1": 190, "symmetry": "E", "area_percent_of_strongest": null, "kinetic_energy_and_motion": "O 85%"}, {"frequency_cm-1": 228, "symmetry": "B1", "area_percent_of_strongest": null, "kinetic_energy_and_motion": "O 100%"}, {"frequency_cm-1": 238, "symmetry": "E", "area_percent_of_strongest": null, "kinetic_energy_and_motion": "O 83%"}, {"frequency_cm-1": 261, "symmetry": "E", "area_percent_of_strongest": null, "kinetic_energy_and_motion": "O 90%"}, {"frequency_cm-1": 270, "symmetry": "A1", "area_percent_of_strongest": null, "kinetic_energy_and_motion": "O 63%, In 27%"}, {"frequency_cm-1": 380, "symmetry": "A1", "area_percent_of_strongest": null, "kinetic_energy_and_motion": "O 94%"}, {"frequency_cm-1": 543, "symmetry": "A1", "area_percent_of_strongest": null, "kinetic_energy_and_motion": "O 94%; stretches In–O"}, {"frequency_cm-1": 568, "symmetry": "E", "area_percent_of_strongest": null, "kinetic_energy_and_motion": "O 93%; stretches In–O"}, {"frequency_cm-1": 604, "symmetry": "E", "area_percent_of_strongest": null, "kinetic_energy_and_motion": "O 93%; stretches In–O"}, {"frequency_cm-1": 616, "symmetry": "A1", "area_percent_of_strongest": null, "kinetic_energy_and_motion": "O 94%; stretches In–O"}], "optical_modes_by_where_symmetry_allows_them": {"Raman": "2B1", "Raman and infrared": "8A1 + 10E"}, "mean_electronic_permittivity": 4.03}, "ground_state": {"method": "r²SCAN", "program": "dft", "energy_above_hull_meV_per_atom": 46, "magnetic_order": "none"}, "notes_on_the_results": {"notes": ["By the unsettled areas, the line of largest area above 50 cm⁻¹, at 543 cm⁻¹ and of symmetry A1, has an efficiency of 67.9 × 10⁻⁹ per cm and steradian, and 25% of the area of all the transverse lines above 50 cm⁻¹. Together, they have 268 × 10⁻⁹ per cm and steradian.", "The line at 131 cm⁻¹ is 74% as strong as the strongest, so the calculation's error could make them change places.", "No strongest line or area counts as a value, since the structure is unstable as calculated.", "In the vibration at 543 cm⁻¹, with the largest move of an atom taken as 0.1 Å, the first-order changes of length include 0.00 to +0.11 Å for In–O (2.06 to 2.12 Å long, and changing most at 2.10) and −0.10 to +0.01 Å for Sr–O (2.45 to 2.94 Å long, and changing most at 2.45).", "For the three strongest lines by the unsettled areas, the sites with at least 15% of the kinetic energy are: O1 (91%) in the A1 line at 543 cm⁻¹; In2 (51%) and In1 (26%) in the A1 line at 131 cm⁻¹; O2 (92%) in the A1 line at 616 cm⁻¹. An element's sites are numbered in the structure's order.", "With a least direct gap of only 2.16 eV in r²SCAN, the Raman strengths are rough, and in our test a gap of 1.2 eV gave ZnO the wrong strongest line. They grow fast as a gap narrows, so any error in the gap shows in them, and a laser of 2.33 eV that is near the real gap, or above it, gives other strengths, by resonance.", "An imaginary frequency means that in r²SCAN the crystal would distort along that vibration. Moving the atoms along the vibration at 55i cm⁻¹ would lower the space group to Cm, or further, depending on how its components are combined.", "Polar modes are given at their transverse frequencies, with only the Raman area that is scattered within about 15 cm⁻¹ of those. Their longitudinal and oblique waves scatter at other frequencies, up to 660 cm⁻¹, and are left out of the lines, the total and the shares."]}, "run_times": {"this_property": ["r²SCAN DFPT Γ-point phonons, permittivity and Born charges with their ground state (11 atoms, 100 k-points, further k-points of its own for the field's response): 58 s on 16 vCPUs (Intel Xeon).", "r²SCAN DFPT Raman tensors and χ⁽²⁾ with their ground state (11 atoms, 64 k-points, 432-point k-mesh for the density and further k-points of its own for the field's response): 3.3 min on 16 vCPUs (Intel Xeon).", "Together these used 69 vCPU-minutes."]}}